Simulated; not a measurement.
{"formula": "AuSnTe4", "space_group": "P2/m", "property": "orbital make-up of the electronic states", "method": {"name": "r²SCAN+rVV10, with Löwdin's projections of the states", "program": "our DFT code", "known_error": "In our tests on 61 crystals, our DFT code and VASP agreed within 0.05 eV on a centre and 1 point on a share nine times in ten, but another choice of orbitals often changes a share by 10 to 60% of itself, and typically moves a centre by 0.1 eV, or by 0.3 for an early metal's d and 0.7 for a metal's p."}, "notes": ["Our DFT code projects the states on free atoms' orbitals, made orthogonal by Löwdin's method, and our own script averages over energy, so counts and shares are approximate.", "A shell's centre is the mean energy of the middle 80% of its filled states, over all its element's atoms, and its marks are the means around their 10% and 90% points. Its count includes its share of the bonds, so a formally empty shell has one too.", "Energies are from the Fermi level, and states are counted down to −12 eV, or −17 for Sn 5s, Sn 5p, Te 5s and Te 5p. A shell may have gaps between its marks, so its centre is a mean and needn't be a level. Weight in a distant band can pull a mark far out, and the centre too.", "Densities of states are of both spins, and are converged to about 5%, except beside narrow peaks and in dips. Those at the Fermi level are averaged over about 0.1 eV, so beside a steep edge they take in its tail.", "The rest of the states lies in shells that aren't named, such as most elements' outer s, or in no orbital, as between the atoms. Most metals' empty p shells aren't projected on, so their neighbours' counts and shares take in part of that weight.", "These states are calculated without spin–orbit coupling, which would split Au 5d, Sn 5p and Te 5p."], "values": {"filled_shells": {"Au 5d": {"electrons_per_atom": 9.6, "centre_eV": -4.89, "lower_mark_eV": -6.1, "upper_mark_eV": -3.3}, "Sn 5s": {"electrons_per_atom": 1.6, "centre_eV": -7.05, "lower_mark_eV": -11.2, "upper_mark_eV": -1.6}, "Sn 5p": {"electrons_per_atom": 2.2, "centre_eV": null, "lower_mark_eV": null, "upper_mark_eV": -1.6}, "Te 5s": {"electrons_per_atom": 1.9, "centre_eV": -11.56, "lower_mark_eV": -13.0, "upper_mark_eV": -6.8}, "Te 5p": {"electrons_per_atom": 4.2, "centre_eV": -3.07, "lower_mark_eV": -6.3, "upper_mark_eV": -0.9}}, "states_at_the_fermi_level_per_eV_per_atom": 0.38, "mean_states_per_eV_per_atom_in_ranges_from_the_fermi_level": {"−1.5 to 0 eV": 0.46, "−0.3 to 0 eV": 0.37, "0 to 0.3 eV": 0.4, "0 to 1.5 eV": 0.43}, "shares_at_the_fermi_level_percent": {"Te 5p": 72, "Sn 5s": 9, "Au 5d": 8, "Sn 5p": 4, "Te 5s": 3, "the rest": 4}, "states_at_the_fermi_level_per_eV_per_atom_of_its_element": {"Au 5d": 0.17, "Sn 5s": 0.21, "Sn 5p": 0.085, "Te 5s": 0.019, "Te 5p": 0.41}}, "structure": {"cell": {"a": 5.892, "b": 4.083, "c": 8.256, "beta": 104.88}, "sites": [["Au", "1a", 0, 0, 0], ["Sn", "1h", 0.5, 0.5, 0.5], ["Te", "2m", 0.2038, 0, 0.6285], ["Te", "2n", 0.2867, 0.5, 0.1298]], "relaxed_in": "r²SCAN+rVV10", "starting_structure": "a calculated one from the Alexandria database"}, "ground_state": {"method": "r²SCAN+rVV10", "program": "our DFT code", "energy_above_hull_meV_per_atom": 78, "magnetic_order": "none"}, "notes_on_the_results": {"notes": ["Part of Sn 5p lies far down, among the s bands, which pull its lower mark down to −11.9 eV, and can pull its centre too, which comes out at −4.54 eV, so neither is given as a value.", "Within 1.5 eV of the Fermi level the density of states, per eV and atom and averaged over about 0.1 eV, is highest (0.76) at +0.60 eV. It stays above half of that from +0.03 to +0.88 eV. Within 1.5 eV of the Fermi level it is lowest (0.26) at +1.15 eV."]}, "run_times": {"this_property": ["Our DFT code, r²SCAN+rVV10 single point with density of states (6 atoms, 270 k-points, 1,728-point k-mesh for the density of states): 33 s on 16 vCPUs (AMD EPYC)."]}}